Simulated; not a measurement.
{"formula": "Ca2Pd4GaGe3", "space_group": "P-4m2", "property": "relaxed structure and formation energy", "method": {"name": "r²SCAN", "program": "dft", "known_error": "On alloys and other crystals with few anions or none in our tests, it missed measured formation enthalpies by 0.05 eV per atom and volumes by 1.5% on average. Its competing phases and elements may have used any of our builds. Put on one zero, their energies agreed within 0.13 meV per atom in nine of ten, but about one magnetic run in fifty ended in another state."}, "notes": ["A learned potential took the relaxation's first steps, and DFT finished it. No distortion of lower symmetry was looked for, except any that an order of spins or orbitals brings, so the crystal may be unstable against one.", "The hull is built from a list of measured and predicted phases of these elements, in the same method. Most of those were relaxed by a learned potential and then loosely by DFT, which in a few left the potential's cell as it was.", "In our tests the cohesive energies of 22 transition metals missed by 0.4 eV per atom on average, and a compound carries its elements' errors in proportion.", "The states at the Fermi level are averaged over about 0.1 eV.", "A label such as Pd1 counts that element's sites, in the structure's order.", "Our list of phases has no other structure of this formula, so none was compared."], "values": {"formation_energy_eV_per_atom": -0.726, "energy_above_hull_meV_per_atom": 29, "cohesive_energy_eV_per_atom": 4.23, "band_gap_eV": 0.0, "states_at_fermi_level_per_eV_per_atom": 0.47, "unenhanced_sommerfeld_coefficient_mJ_per_K2_per_mol_of_atoms": 1.11, "density_g_per_cm3": 7.04, "volume_Å3_per_atom": 18.71, "magnetic_order": "none", "dimensions_of_bonding": 3, "is_polar": false, "nearest_neighbours_Å": {"Pd–Ge": 2.46, "Pd–Ga": 2.54, "Ca–Pd": 3.24}, "neighbours": {"Ca": "8 Pd (4 at 3.24 and 4 at 3.36 Å), 6 Ge (4 at 3.26 and 2 at 3.34 Å) and 2 Ga at 3.34 Å [1 more Ge at 3.93 Å]", "Pd1 and Pd2": "4 Ge at 2.51 Å, 4 Pd at 3.01 Å and 4 Ca at 3.36 Å", "Pd3": "3 Ge (1 at 2.46 and 2 at 2.54 Å), 2 Ga at 2.54 Å and 4 Ca at 3.24 Å", "Ga": "4 Pd at 2.54 Å, 4 Ge at 3.01 Å and 4 Ca at 3.34 Å [distorted cuboctahedron]", "Ge1": "4 Pd at 2.54 Å, 4 Ga at 3.01 Å and 4 Ca at 3.34 Å [distorted cuboctahedron]", "Ge2": "5 Pd (1 at 2.46 and 4 at 2.51 Å) and 4 Ca at 3.26 Å"}, "lowest_mixture_of_other_formulas": [{"formula": "Ca5Pd6Ge6", "space_group": "Im-3m", "share_of_atoms": 0.425, "formation_energy_eV_per_atom": -0.825, "structure_is_from": "the Materials Project"}, {"formula": "CaPd2Ge2", "space_group": "I4/mmm", "share_of_atoms": 0.375, "formation_energy_eV_per_atom": -0.729, "structure_is_from": "the Materials Project"}, {"formula": "PdGa", "space_group": "P2_13", "share_of_atoms": 0.2, "formation_energy_eV_per_atom": -0.656, "structure_is_from": "the Materials Project"}], "energy_above_that_mixture_meV_per_atom": 29}, "structure": {"cell": {"a": 4.252, "c": 10.349}, "sites": [["Ca", "2g", 0, 0.5, 0.2509], ["Pd", "1a", 0, 0, 0], ["Pd", "1b", 0.5, 0.5, 0], ["Pd", "2g", 0, 0.5, 0.6336], ["Ga", "1c", 0.5, 0.5, 0.5], ["Ge", "1d", 0, 0, 0.5], ["Ge", "2g", 0, 0.5, 0.8711]], "relaxed_in": "r²SCAN", "before_relaxation": {"source": "a calculated one from the Alexandria database", "space_group": "P-4m2", "cell": {"a": 4.235, "c": 10.671}, "sites": [["Ca", "2g", 0, 0.5, 0.2495], ["Pd", "1a", 0, 0, 0], ["Pd", "1b", 0.5, 0.5, 0], ["Pd", "2g", 0, 0.5, 0.6367], ["Ga", "1c", 0.5, 0.5, 0.5], ["Ge", "1d", 0, 0, 0.5], ["Ge", "2g", 0, 0.5, 0.8689]]}}, "notes_on_the_results": {"notes": ["The formation energy is relative to fcc Ca, fcc Pd (ferromagnetic in r²SCAN, unlike the real metal; the moments lower that metal by about 10 meV per Pd atom), α-Ga and diamond Ge.", "No lower state came from starting with parallel spins."]}, "run_times": {"relaxation_and_ground_state": ["The learned potential PET-MAD, first guess at the structure, which DFT may not use (10 atoms): 12 s on 4 vCPUs (AMD EPYC).", "r²SCAN single point, 5 runs (10 atoms): from 9 s (192 k-points, light settings) to 28 s (486 k-points) on 4 vCPUs (Intel Xeon), summing to 95 s.", "r²SCAN relaxation (10 atoms, 196 k-points, 5 steps): 33 s on 4 vCPUs (Intel Xeon).", "r²SCAN single point with band energies (10 atoms, 256 k-points, bands at 126 k-points): 17 s on 16 vCPUs (AMD EPYC).", "Together these used 14 vCPU-minutes."]}}